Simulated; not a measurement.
{"series": "added HCl, on Ge(110), with one H on each top Ge atom", "what_changes": "the coverage", "about": "These values are gathered from the members' own records, and the series may have further members that aren't given here. A pair of members is compared in the methods that have both. The methods disagree on it if two put it in opposite orders, each by more than any stated margin, and it's otherwise too close to tell if one is within that margin. Signs are counted likewise. A percentage is null where the mean size is within the margin. Agreement between methods doesn't show that they're right.", "quantities": [{"quantity": "the mean energy of HCl(g) → HCl(surface, split or whole), in eV", "methods_and_checks": ["r²SCAN+rVV10, on the lowest structures that a search on learned potentials and DFT's relaxations found. A mean or a change counts from the starting surface. RPBE, rev-vdW-DF2 and HSE06 are single points on the r²SCAN+rVV10 structures and lattice, and of those only rev-vdW-DF2 has dispersion. The cell keeps the untreated lattice, so a modified layer can be strained. Energies have no zero-point, thermal or spin–orbit terms, and none is a barrier. Against measurements, r²SCAN+rVV10 overbound atoms on metals by a mean 12% of their bonds (28% for halogens), where RPBE erred by 5%, and its shifts of levels were off by 38%. Both missed our marks. No binding energy was checked on a semiconductor."], "members": [{"member": "0.7 per nm², or 1/6 for each (1×1) cell of the unreconstructed face", "note": "Back bonds broken in the cell: 1. Added atoms that lie beneath a neighbour: 0. Atoms other than H, N, O, S and halogens that lie over 1.2 Å from the starting places that they best match: 1 Ge (up to 1.5 Å). Still whole: 0 of the 1 HCl.", "r²SCAN+rVV10": -0.17, "RPBE": 0.23, "rev-vdW-DF2": -0.15, "HSE06": 0.08}, {"member": "1.5 per nm², or 1/3 for each (1×1) cell of the unreconstructed face", "note": "Back bonds broken in the cell: 2. Added atoms that lie beneath a neighbour: 0. Atoms other than H, N, O, S and halogens that lie over 1.2 Å from the starting places that they best match: 1 Ge (up to 3.9 Å; 1 lifted by over 1.5 Å, and at most 2.3). Still whole: 0 of the 2 HCl.", "r²SCAN+rVV10": -0.3, "RPBE": 0.08, "rev-vdW-DF2": -0.27, "HSE06": -0.07}, {"member": "2.2 per nm², or 1/2 for each (1×1) cell of the unreconstructed face", "note": "Back bonds broken in the cell: 3. Added atoms that lie beneath a neighbour: 0. Atoms other than H, N, O, S and halogens that lie over 1.2 Å from the starting places that they best match: 2 Ge (up to 5.0 Å; 2 lifted by over 1.5 Å, and at most 3.9). Still whole: 0 of the 3 HCl.", "r²SCAN+rVV10": -0.34, "RPBE": -0.03, "rev-vdW-DF2": -0.32, "HSE06": -0.14}, {"member": "2.9 per nm², or 2/3 for each (1×1) cell of the unreconstructed face", "note": "Back bonds broken in the cell: 3. Added atoms that lie beneath a neighbour, other than H on N, O or a halogen: 0. Atoms other than H, N, O, S and halogens that lie over 1.2 Å from the starting places that they best match: 2 Ge (up to 4.9 Å; 2 lifted by over 1.5 Å, and at most 3.9). Still whole: 1 of the 4 HCl.", "r²SCAN+rVV10": -0.33, "RPBE": -0.01, "rev-vdW-DF2": -0.3, "HSE06": -0.13}, {"member": "4.4 per nm², or 1 for each (1×1) cell of the unreconstructed face", "note": "Back bonds broken in the cell: 3. Added atoms that lie beneath a neighbour, other than H on N, O or a halogen: 0. Atoms other than H, N, O, S and halogens that lie over 1.2 Å from the starting places that they best match: 2 Ge (up to 4.9 Å; 2 lifted by over 1.5 Å, and at most 3.9). Still whole: 3 of the 6 HCl.", "r²SCAN+rVV10": -0.3, "RPBE": 0.0, "rev-vdW-DF2": -0.28, "HSE06": -0.11}], "agreement": {"margin": 0.03, "all methods": {"on_each_member's_sign": {"agree": 0, "disagree": 2, "too_close_to_tell": 3}, "on_each_pair's_order": {"agree": 5, "disagree": 0, "too_close_to_tell": 5}}, "RPBE against r²SCAN+rVV10": {"on_each_member's_sign": {"agree": 0, "disagree": 2, "too_close_to_tell": 3}, "on_each_pair's_order": {"agree": 5, "disagree": 0, "too_close_to_tell": 5}, "mean_difference": 0.342, "mean_absolute_difference_as_percent_of_the_mean_size": 118.8, "mean_absolute_difference_in_changes_between_members_as_percent_of_their_mean_size": 73.0}, "rev-vdW-DF2 against r²SCAN+rVV10": {"on_each_member's_sign": {"agree": 5, "disagree": 0}, "on_each_pair's_order": {"agree": 6, "disagree": 0, "too_close_to_tell": 4}, "mean_difference": 0.024, "mean_absolute_difference_as_percent_of_the_mean_size": 8.3, "mean_absolute_difference_in_changes_between_members_as_percent_of_their_mean_size": 8.1}, "HSE06 against r²SCAN+rVV10": {"on_each_member's_sign": {"agree": 4, "disagree": 1}, "on_each_pair's_order": {"agree": 5, "disagree": 0, "too_close_to_tell": 5}, "mean_difference": 0.214, "mean_absolute_difference_as_percent_of_the_mean_size": 74.3, "mean_absolute_difference_in_changes_between_members_as_percent_of_their_mean_size": 40.5}}}, {"quantity": "the rise of the vacuum level over the slab's inside, in eV", "methods_and_checks": ["r²SCAN+rVV10, on the lowest structures that a search on learned potentials and DFT's relaxations found. A mean or a change counts from the starting surface. RPBE, rev-vdW-DF2 and HSE06 are single points on the r²SCAN+rVV10 structures and lattice, and of those only rev-vdW-DF2 has dispersion. The cell keeps the untreated lattice, so a modified layer can be strained. Energies have no zero-point, thermal or spin–orbit terms, and none is a barrier. Against measurements, r²SCAN+rVV10 overbound atoms on metals by a mean 12% of their bonds (28% for halogens), where RPBE erred by 5%, and its shifts of levels were off by 38%. Both missed our marks. No binding energy was checked on a semiconductor. A rebuilt layer's shift of levels depends on the structure that its search ended in, which all the methods share. In 76 such layers a second search moved it by a mean 22% (0.24 eV) in r²SCAN+rVV10, and by up to 2 eV, with a change of sign. It moved 78 plain overlayers' shifts by a mean 4%, and seven of those by 0.05 to 0.5 eV."], "members": [{"member": "0.7 per nm², or 1/6 for each (1×1) cell of the unreconstructed face", "r²SCAN+rVV10": 0.26, "RPBE": 0.25, "rev-vdW-DF2": 0.25, "HSE06": 0.26}, {"member": "1.5 per nm², or 1/3 for each (1×1) cell of the unreconstructed face", "r²SCAN+rVV10": 0.44, "RPBE": 0.42, "rev-vdW-DF2": 0.42, "HSE06": 0.46}, {"member": "2.2 per nm², or 1/2 for each (1×1) cell of the unreconstructed face", "r²SCAN+rVV10": 0.57, "RPBE": 0.55, "rev-vdW-DF2": 0.54, "HSE06": 0.6}, {"member": "2.9 per nm², or 2/3 for each (1×1) cell of the unreconstructed face", "r²SCAN+rVV10": 0.69, "RPBE": 0.67, "rev-vdW-DF2": 0.66, "HSE06": 0.72}, {"member": "4.4 per nm², or 1 for each (1×1) cell of the unreconstructed face", "r²SCAN+rVV10": 0.86, "RPBE": 0.84, "rev-vdW-DF2": 0.82, "HSE06": 0.89}], "agreement": {"margin": 0.03, "all methods": {"on_each_member's_sign": {"agree": 5, "disagree": 0}, "on_each_pair's_order": {"agree": 10, "disagree": 0}}, "RPBE against r²SCAN+rVV10": {"on_each_member's_sign": {"agree": 5, "disagree": 0}, "on_each_pair's_order": {"agree": 10, "disagree": 0}, "mean_difference": -0.018, "mean_absolute_difference_as_percent_of_the_mean_size": 3.2, "mean_absolute_difference_in_changes_between_members_as_percent_of_their_mean_size": 1.4}, "rev-vdW-DF2 against r²SCAN+rVV10": {"on_each_member's_sign": {"agree": 5, "disagree": 0}, "on_each_pair's_order": {"agree": 10, "disagree": 0}, "mean_difference": -0.026, "mean_absolute_difference_as_percent_of_the_mean_size": 4.6, "mean_absolute_difference_in_changes_between_members_as_percent_of_their_mean_size": 4.8}, "HSE06 against r²SCAN+rVV10": {"on_each_member's_sign": {"agree": 5, "disagree": 0}, "on_each_pair's_order": {"agree": 10, "disagree": 0}, "mean_difference": 0.022, "mean_absolute_difference_as_percent_of_the_mean_size": 3.9, "mean_absolute_difference_in_changes_between_members_as_percent_of_their_mean_size": 4.8}}}, {"quantity": "the mean energy of HCl(g) → HCl(surface, split or whole), with the RPA, in eV", "methods_and_checks": ["r²SCAN+rVV10, as for the other mean energy. The RPA is exact exchange and the random-phase approximation's correlation on PBEsol's orbitals, in the DFT code, as single points without spin on the r²SCAN+rVV10 structures, and rSE adds renormalised single excitations. The slabs have one shifted k-point, or 2×2 where that needed a large correction, and 10 Å or more of vacuum, and the response a cutoff of 200 eV, with the DFT code's own corrections for the mesh and that cutoff. A 2×2 mesh moved three such energies by at most 2%, and six with large corrections by 1 to 22% (about 0.02 eV at most). 400 eV moved three on Si(100) by about 1%. These values haven't been checked against measurements."], "members": [{"member": "0.7 per nm², or 1/6 for each (1×1) cell of the unreconstructed face", "r²SCAN+rVV10": -0.17, "RPA": 0.02, "RPA+rSE": -0.21}, {"member": "1.5 per nm², or 1/3 for each (1×1) cell of the unreconstructed face", "r²SCAN+rVV10": -0.3, "RPA": -0.14, "RPA+rSE": -0.34}, {"member": "2.2 per nm², or 1/2 for each (1×1) cell of the unreconstructed face", "r²SCAN+rVV10": -0.34, "RPA": -0.18, "RPA+rSE": -0.37}, {"member": "2.9 per nm², or 2/3 for each (1×1) cell of the unreconstructed face", "r²SCAN+rVV10": -0.33, "RPA": -0.19, "RPA+rSE": -0.35}, {"member": "4.4 per nm², or 1 for each (1×1) cell of the unreconstructed face", "r²SCAN+rVV10": -0.3, "RPA": -0.18, "RPA+rSE": -0.31}], "agreement": {"margin": 0.03, "all methods": {"on_each_member's_sign": {"agree": 4, "disagree": 0, "too_close_to_tell": 1}, "on_each_pair's_order": {"agree": 4, "disagree": 0, "too_close_to_tell": 6}}, "RPA against r²SCAN+rVV10": {"on_each_member's_sign": {"agree": 4, "disagree": 0, "too_close_to_tell": 1}, "on_each_pair's_order": {"agree": 5, "disagree": 0, "too_close_to_tell": 5}, "mean_difference": 0.154, "mean_absolute_difference_as_percent_of_the_mean_size": 53.5, "mean_absolute_difference_in_changes_between_members_as_percent_of_their_mean_size": 43.2}, "RPA+rSE against r²SCAN+rVV10": {"on_each_member's_sign": {"agree": 5, "disagree": 0}, "on_each_pair's_order": {"agree": 5, "disagree": 0, "too_close_to_tell": 5}, "mean_difference": -0.028, "mean_absolute_difference_as_percent_of_the_mean_size": 9.7, "mean_absolute_difference_in_changes_between_members_as_percent_of_their_mean_size": 21.6}}}, {"quantity": "the energy to take off GeH₃(g), in eV", "methods_and_checks": ["r²SCAN+rVV10. Each value is one local removal from the lowest structure that a search found, with ligands from within 5 Å. What stays behind was only relaxed, so a value is an upper bound, and can jump by several eV between members with the atom that was within reach and how well its hole heals. All the methods share those structures, so their agreement doesn't make such a jump a trend in etching. None has been checked against a measurement. RPBE, rev-vdW-DF2 and HSE06 are single points on the r²SCAN+rVV10 structures and lattice, and of those only rev-vdW-DF2 has dispersion. The cell keeps the untreated lattice, so a modified layer can be strained. Energies have no zero-point, thermal or spin–orbit terms, and none is a barrier."], "members": [{"member": "1.5 per nm², or 1/3 for each (1×1) cell of the unreconstructed face", "note": "Bonds cut: 1 Ge–Ge and 2 Ge–H. It had 3 of its 3 ligands, but by the net change it left 1 of those behind, and took 1 from other atoms.", "r²SCAN+rVV10": 2.54, "RPBE": 1.97, "rev-vdW-DF2": 2.45, "HSE06": 2.39}, {"member": "2.2 per nm², or 1/2 for each (1×1) cell of the unreconstructed face", "note": "Bonds cut: 1 Ge–Ge and 2 Ge–H. It had 3 of its 3 ligands, but by the net change it left 1 of those behind, and took 1 from other atoms.", "r²SCAN+rVV10": 2.53, "RPBE": 2.1, "rev-vdW-DF2": 2.45, "HSE06": 2.45}, {"member": "2.9 per nm², or 2/3 for each (1×1) cell of the unreconstructed face", "note": "Bonds cut: 1 Ge–Ge and 2 Ge–H. It had 3 of its 3 ligands, but by the net change it left 1 of those behind, and took 1 from other atoms.", "r²SCAN+rVV10": 2.55, "RPBE": 2.1, "rev-vdW-DF2": 2.47, "HSE06": 2.46}, {"member": "4.4 per nm², or 1 for each (1×1) cell of the unreconstructed face", "note": "Bonds cut: 1 Ge–Ge and 2 Ge–H. It had 3 of its 3 ligands, but by the net change it left 1 of those behind, and took 1 from other atoms.", "r²SCAN+rVV10": 2.57, "RPBE": 2.08, "rev-vdW-DF2": 2.49, "HSE06": 2.45}], "agreement": {"margin": 0.03, "all methods": {"on_each_member's_sign": {"agree": 4, "disagree": 0}, "on_each_pair's_order": {"agree": 0, "disagree": 0, "too_close_to_tell": 6}}, "RPBE against r²SCAN+rVV10": {"on_each_member's_sign": {"agree": 4, "disagree": 0}, "on_each_pair's_order": {"agree": 0, "disagree": 0, "too_close_to_tell": 6}, "mean_difference": -0.485, "mean_absolute_difference_as_percent_of_the_mean_size": 19.0, "mean_absolute_difference_in_changes_between_members_as_percent_of_their_mean_size": null}, "rev-vdW-DF2 against r²SCAN+rVV10": {"on_each_member's_sign": {"agree": 4, "disagree": 0}, "on_each_pair's_order": {"agree": 1, "disagree": 0, "too_close_to_tell": 5}, "mean_difference": -0.0825, "mean_absolute_difference_as_percent_of_the_mean_size": 3.2, "mean_absolute_difference_in_changes_between_members_as_percent_of_their_mean_size": null}, "HSE06 against r²SCAN+rVV10": {"on_each_member's_sign": {"agree": 4, "disagree": 0}, "on_each_pair's_order": {"agree": 0, "disagree": 0, "too_close_to_tell": 6}, "mean_difference": -0.11, "mean_absolute_difference_as_percent_of_the_mean_size": 4.3, "mean_absolute_difference_in_changes_between_members_as_percent_of_their_mean_size": null}}}, {"quantity": "the energy to take off GeCl₂(g), in eV", "methods_and_checks": ["r²SCAN+rVV10. Each value is one local removal from the lowest structure that a search found, with ligands from within 5 Å. What stays behind was only relaxed, so a value is an upper bound, and can jump by several eV between members with the atom that was within reach and how well its hole heals. All the methods share those structures, so their agreement doesn't make such a jump a trend in etching. None has been checked against a measurement. RPBE, rev-vdW-DF2 and HSE06 are single points on the r²SCAN+rVV10 structures and lattice, and of those only rev-vdW-DF2 has dispersion. The cell keeps the untreated lattice, so a modified layer can be strained. Energies have no zero-point, thermal or spin–orbit terms, and none is a barrier."], "members": [{"member": "1.5 per nm², or 1/3 for each (1×1) cell of the unreconstructed face", "note": "Bonds cut: 3 Ge–Ge, 1 Ge–H and 2 Ge–Cl. It had none of its 2 ligands, and took 2 from other atoms. With the rest in its lowest known form it would be 1.18 eV in r²SCAN+rVV10.", "r²SCAN+rVV10": 3.7, "RPBE": 1.8, "rev-vdW-DF2": 2.78, "HSE06": 3.15}, {"member": "2.2 per nm², or 1/2 for each (1×1) cell of the unreconstructed face", "note": "Bonds cut: 3 Ge–Ge and 1 Ge–Cl. It had 1 of its 2 ligands, and took 1 from other atoms. Its own record lists a doubt.", "r²SCAN+rVV10": 3.74, "RPBE": 1.69, "rev-vdW-DF2": 2.77, "HSE06": 3.14}, {"member": "2.9 per nm², or 2/3 for each (1×1) cell of the unreconstructed face", "note": "Bonds cut: 3 Ge–Ge, 1 Ge–H and 2 Ge–Cl. It had none of its 2 ligands, and took 2 from other atoms. With the rest in its lowest known form it would be 1.28 eV in r²SCAN+rVV10.", "r²SCAN+rVV10": 4.27, "RPBE": 2.32, "rev-vdW-DF2": 3.32, "HSE06": 3.71}], "agreement": {"margin": 0.03, "all methods": {"on_each_member's_sign": {"agree": 3, "disagree": 0}, "on_each_pair's_order": {"agree": 2, "disagree": 1}}, "RPBE against r²SCAN+rVV10": {"on_each_member's_sign": {"agree": 3, "disagree": 0}, "on_each_pair's_order": {"agree": 2, "disagree": 1}, "mean_difference": -1.97, "mean_absolute_difference_as_percent_of_the_mean_size": 50.4, "mean_absolute_difference_in_changes_between_members_as_percent_of_their_mean_size": 26.3}, "rev-vdW-DF2 against r²SCAN+rVV10": {"on_each_member's_sign": {"agree": 3, "disagree": 0}, "on_each_pair's_order": {"agree": 2, "disagree": 0, "too_close_to_tell": 1}, "mean_difference": -0.947, "mean_absolute_difference_as_percent_of_the_mean_size": 24.3, "mean_absolute_difference_in_changes_between_members_as_percent_of_their_mean_size": 8.8}, "HSE06 against r²SCAN+rVV10": {"on_each_member's_sign": {"agree": 3, "disagree": 0}, "on_each_pair's_order": {"agree": 2, "disagree": 0, "too_close_to_tell": 1}, "mean_difference": -0.57, "mean_absolute_difference_as_percent_of_the_mean_size": 14.6, "mean_absolute_difference_in_changes_between_members_as_percent_of_their_mean_size": 8.8}}}]}